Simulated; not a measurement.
{"formula": "GeAsSe", "space_group": "Pnna", "property": "core-level shift in X-ray photoemission", "of": {"line": "Se 3d", "reference": "2H-NbSe₂, in space group 194"}, "method": {"name": "r²SCAN without spin–orbit coupling, with a core electron taken out of one atom in a supercell of 48 atoms, and the valence electrons relaxed (ΔSCF). Our own script subtracts the reference crystal's result", "program": "VASP 6.6.1, with our DFT code and pydefect 0.10.1 for a charged supercell's images", "known_error": "In our tests on 31 lines of mostly covalent crystals with a gap and no oxygen or halogen, it missed the measured shifts by 0.3 eV on average, usually too high, and by about 0.9 in diamond, AlN and ZnS, while in ionic oxides most shifts were about 1 eV too high."}, "notes": ["The hole leaves the supercell charged. The screening part includes a correction of +0.21 eV for its periodic images, with the electrons' permittivity of 7.2 to 9.5 that our DFT code gives in r²SCAN.", "Counted from the valence band's top, as the known error's measurements of such crystals are too, a shift tells as much of that top as of the atom's charge. Counted from the Fermi level, as most spectra are, the line would lie higher by up to that top's real distance from the conduction band. The top is r²SCAN's, whose error differs between kinds of state, so a small shift between two crystals with unlike tops may be the functional's.", "A positive shift is a higher binding energy than the reference's. The initial-state part is from the level's depth in the ground state, and the screening part is positive where the hole is screened less well than in the reference. Satellites, vibrations and surfaces are left out.", "The level's depth is from the crystal's own cell, and the screening part from two runs of the supercell with the same settings, with the hole and without. There the hole's atom is a species of its own, and the others may have softer PAW files.", "The reference was calculated at its measured structure.", "The remaining notes are on the crystal's structure and ground state.", "The gap in r²SCAN+rVV10 is typically 20 to 30% too narrow, by our tests."], "values": {"binding_energy_from_the_valence_band_top_eV": 53.38, "binding_energy_shift_eV": 0.28, "initial_state_part_eV": -0.24, "screening_part_eV": 0.53, "counted_from": "the valence band's top", "reference_counted_from": "the Fermi level"}, "structure": {"cell": {"a": 5.085, "b": 10.188, "c": 11.907}, "sites": [["Ge", "4c", 0.25, 0, 0.2343], ["Ge", "4d", 0.7052, 0.25, 0.25], ["As", "8e", 0.0785, 0.5855, 0.8688], ["Se", "8e", 0.0716, 0.6566, 0.39]], "relaxed_in": "r²SCAN+rVV10", "starting_structure": "a measured one from the Crystallography Open Database"}, "ground_state": {"method": "r²SCAN+rVV10", "program": "our DFT code", "energy_above_hull_meV_per_atom": 0, "magnetic_order": "none"}, "run_times": {"this_property": ["Our DFT code, r²SCAN DFPT permittivity and Born charges with their ground state (24 atoms, 36 k-points, further k-points of its own for the field's response): 82 s on 16 vCPUs (AMD EPYC).", "pydefect, image-charge correction: 2 s on 4 vCPUs (AMD EPYC).", "Its runs, timed or not, include those on its reference."]}}